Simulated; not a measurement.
{"film": "Ru", "face": "Ru(0001)", "precursor": "Ru(chd)(CO)3", "co_reactants": ["O2", "H2"], "abbreviations": {"chd": "1,3-cyclohexadiene, C6H8", "C6H6": "benzene, C6H6"}, "about": "A calculated cycle of thermal atomic layer deposition (ALD), in growth on one face of the film itself, so it says nothing of nucleation on another material. Its values are calculated, and use a measurement only where they say so. The precursor and the process may never have been tried, and volatility wasn't calculated. * marks an adsorbed species, (g) a gas and (s) a solid. Formulas show which atoms are joined, and no multiple bonds.", "caveat": "In rev-vdW-DF2's tests of this slab with Cl, CO and an adatom, a finer k-mesh than the energies' moved an energy of adsorption by up to 0.01 eV (0.5%), a wider cell (where the site was the same) by 0.01 eV (0.6%), and more held layers by 0.07 eV (3.3%), where the percentages are of those energies' mean size.", "series": ["Thermal ALD on Ru(0001) with O2 and then H2, in which the metal's precursor changes", "Thermal ALD on Ru(0001) from Ru(chd)(CO)3, in which the co-reactant changes", "Thermal ALD from Ru(chd)(CO)3 and O2 and then H2, in which the film or its face changes"], "conditions": "Ru(chd)(CO)3 at 10 Pa for 2 s, then O2 at 100 Pa for 10 s, then H2 at 100 Pa for 10 s, each followed by 5 s in vacuum.", "method": {"slab": "The slab was cut from the crystal at rev-vdW-DF2's lattice (a = 2.711, c = 4.276 Å), and is 6.4 Å thick, with its lowest 50% of atoms held.", "dft": "Plane-wave PAW DFT in our DFT code. Each adsorbed fragment and each step was calculated alone on a slab about 11 to 14 Å wide. Learned potentials proposed poses and paths, and rev-vdW-DF2 gave the structures and the adsorbates' harmonic vibrations. r²SCAN+rVV10, optB88-vdW and RPBE are single points on those. optB88-vdW is close kin to rev-vdW-DF2, so their agreement shows little. RPBE has no dispersion, and can leave a molecule unbound on those structures, which acts as a false barrier to its landing, so its kinetics means little for bulky precursors.", "network": "The steps were listed by rule: the loss of each ligand, the scissions of small fragments, chosen transfers of H and of ligands, and the ways to volatile products. A step outside that list may be faster. A metal complex or silane that any of our cycles doses is taken only in the pose in which it lands, even where a step makes it on the face. Some have a form that is lower by 0.2 to about 2 eV, so such a step can be far too slow. A larger ligand breaks down only by the one or two routes that a rough search with the learned potential PET-MAD found easiest, and takes H in one order. That choice matters: for one Ru precursor, adding other cycles' carbon fragments cut the growth 7 to 600 times, and the precursor's own deposition thousands of times.", "rates": "Harmonic transition-state theory, on the adsorbates' own modes less a saddle's lowest, with those under 50 cm⁻¹ raised to that, and ideal gases with their full entropy. There's no tunnelling, and equivalent paths count once. Diffusion and a molecule's landing in its adsorbed state are assumed to have no barrier. An atom joins or leaves a solid, with no barrier, as a bare adatom. On a flat face a lone one usually lies well above the solid, so the last ligand may leave more easily at a real step or island. A metal atom can also do so with one of the face's O, as at a kink, and in a further run with one halogen. Either can give etching, which may or may not be real. Where DFT's layers of a compound film's own elements, or of Al or Zn, gather into islands, atoms also pass straight between those and the solids, which can speed etching as well as growth, though a step's values are a lone adatom's. Other atoms first have to leave theirs.", "simulation": "Our own mean-field rate equations, with 15 sites a nm² and nothing fitted to measurements, ran from the clean face for up to 100 cycles. Residues can go on building up for thousands, so even a growth that isn't marked as still changing may later fall, or stop. By-products never return, one with a metal, Si or B but no C or H leaves no faster than its vapour pressure in that functional allows (where it isn't also a reactant, and the calculated solids and 100 Pa of O2 can make it up; RPBE's is often many powers of ten above the others', and can give false etching), and the face keeps its structure. In a cycle, residues stay on top and block the face, and a solid that their chemical potentials favour is only noted. The precursor was also run by itself, on the steps that all its cycles on this face share, and once more with its metal's carbides, nitrides, oxides and phosphides free to grow and one atomic layer of the film within reach. Any carbon of its own can also become graphite, with no barrier, in a third such run, and in no other. In those three its own O, and its N except on a nitride, are crowded as its other fragments are. No other solid has a surface of its own, so the model can miss the growth of an oxide that ends a real window. The cycles ended sooner only where they repeated exactly, or were very slow to integrate. Any others are marked as still changing if their deposit varied by over 5% plus 0.005 atoms a nm² in the last 30, unless they swing. A swing's mean can depend on the time steps. Bare foreign adatoms that are under 1e-20 a site name no solid, unless the face also holds islands of them, or bare carbon chains.", "crowding": "A fragment's binding weakens as in DFT's layers of it, or of one with the same two or more atoms other than H, and steeply beyond the densest, which a small cell can make too sharp for a large ligand. Any other, and NH3, is raised by the layer's spreading pressure times its van der Waals footprint, and if it's volatile by at most its binding. Any attraction in DFT's layers is left out, unless single atoms gather into islands. A gas with a calculated vapour pressure counts as volatile above 1e-4 Pa, a sharp switch that can itself start or stop the growth. Only this cycle's own layers lend their curves, so another cycle on this face may crowd the same fragment differently. A molecule that may lie on top of the layer takes almost no room, so one that evaporates slowly can pile up past a layer. A metal complex's saddle is raised as its reactants are, and any other by the mean of its two sides. There are no hydrogen bonds between unlike species, so NH3 and H2O are hindered too much. In 5678 of our rev-vdW-DF2 calculations of a fragment or a saddle in a layer of another, made after this rule was chosen, the mean rise was 0.52 eV, and 0.80 eV by this rule, whose mean error was 0.50 eV (77% of the rises' mean size). 40% of those layers were of O, CO, Cl or F, and 75% on pure metals. A full layer can jam, since a step's products need their whole size in it, which can give a false lack of growth. Growth can be very sensitive to those sizes: making one residue 7% smaller cut one cycle's a hundredfold, and giving fragments that differ only in H their own sizes, in place of one, moved some onsets by over 200 K, in several functionals alike. The model also assumes that H crowds only H, that bare metal atoms crowd only each other, that a co-reactant's own O, N, halogen, Si, B, Al or Zn species crowd only each other (but for O beside a halide or oxide precursor), and that all the rest crowd each other. In DFT's layers those groups do crowd each other. The assumption stands in for a real layer's defects and for reactions on top of it, so the groups' amounts can add up to more than a real face holds. One further run has a single group. Where a layer was calculated in two cells, and its lone fragment binds more strongly in the wider one than in the narrower, that gain is left out, as is any smaller repulsion."}, "checks_against_measurements": ["This model missed our pass mark against published processes (70% of each outcome right, and temperatures within 50 K, better than guessing their median and 75% in order). So did an earlier version, whose cases guided its changes. It ran at its own doses, on flat faces, and is fitted to no case, but wasn't built blind to any. Growth counted, self-limited or not, at any temperature that the paper tried, unless one foreign solid stayed favoured. The figures are rev-vdW-DF2's. Its new cases are too few for a pass. Of 6 processes that grew the metal, it grew it in 3, but all of those are just old cases with one more dose. In 6 that grew an oxide or a nitride, it grew no metal, but nothing else either. For 7 precursors, its temperatures of decomposition were a mean 219 K from the published ones (42% of the absolute temperature; +162 K with its sign), or 120 K (23%; +40 K) if their carbon can become graphite, against 85 K for guessing their median. Many of the published ones are only upper bounds, and one is disputed. On the old cases, which are no test of the changes, it grew the metal in 19 of the 24 that did (RPBE in 4, and rev-vdW-DF2 in 2 if every adsorbate crowds every other), and wrongly in 3 of the 11 that didn't. It was off by 78 K (16%; +58 K) in 18 lowest reported temperatures of growth, against 47 K for guessing, and by 267 K (50%; +255 K) in 8 of decomposition, or 126 K (24%; +37 K) with graphite, against 86 K. Temperatures outside 50 to 650 °C count as those ends, and without graphite 9 of the 15 precursors didn't decompose below 650 °C. Most of the processes that grew the metal burn the ligands of Ru, Rh or Ir, and none confirms the model's growth from a chloride, or of a silicide or an aluminide.", "Against the tabulated enthalpies of 26 whole reactions of 12 precursors (halides, carbonyls and RuO₄), for each molecule of precursor, the mean absolute error was 1.57 eV (47% of the mean size) in rev-vdW-DF2, 1.59 (47%) in r²SCAN+rVV10, 1.94 (57%) in optB88-vdW and 1.76 (52%) in RPBE. Every one was too far uphill in every method, so the methods' spread doesn't show this error. VASP repeated three of them in all but RPBE, and was a further 0.05 to 0.36 eV uphill (2% to 13% of the error). In rev-vdW-DF2, 93 differences between them of over 0.3 eV (5.1 on average) were 15% off, and 95% had the right sign. So rev-vdW-DF2 missed our pass mark (0.5 eV and 15%). For 3 that burn two precursors' ligands, the mean absolute error was 5.53 eV (8.9% of the mean size) in rev-vdW-DF2, 4.46 (7.1%) in r²SCAN+rVV10, 5.67 (9.1%) in optB88-vdW and 4.88 (7.8%) in RPBE. So rev-vdW-DF2 missed our pass mark (the same).", "Against 15 barriers of small molecules on Ru, Rh, Ir and NiAl, derived from measurements (three are those of functionals that match molecular beams, one of them RPBE), the mean absolute error was 0.41 eV (46% of the mean size) in rev-vdW-DF2, 0.50 (55%) in r²SCAN+rVV10, 0.35 (39%) in optB88-vdW and 0.16 (18%) in RPBE. On average rev-vdW-DF2 put the 7 from the gas 0.56 eV (77%) too low, the 5 splittings on the surface 0.29 eV (31%) too low and the 3 recombinations 0.28 eV (22%) too high. In rev-vdW-DF2, 29 differences between them of over 0.2 eV (0.87 on average) were 58% off, and 86% had the right sign. So rev-vdW-DF2 missed our pass mark (0.2 eV and 25%, with differences under 50% off and 85% right in sign). RPBE met it. Trends between faces are barely tested. No measured case had a halogen, a precursor or a large ligand, or was on Mo or a silicide.", "Against 9 binding energies of H, O and small molecules on Ru, Rh and Ir, derived from measurements, the mean absolute error was 0.33 eV (29% of the mean size) in rev-vdW-DF2, 0.49 (43%) in r²SCAN+rVV10, 0.33 (29%) in optB88-vdW and 0.29 (25%) in RPBE. In rev-vdW-DF2, all of them were too strong. RPBE's error is mostly that of NH₃ and two alkanes, which it binds too weakly or not at all. In rev-vdW-DF2, 7 differences between them of over 0.2 eV (0.61 on average) were 25% off, and 100% had the right sign. So rev-vdW-DF2 missed our pass mark (0.2 eV and 25%, with differences under 50% off and 85% right in sign). Trends between faces are barely tested. No measured case had a halogen, a precursor or a large ligand, or was on Mo or a compound."], "this_network": {"fragments": 97, "steps": {"with a saddle": 154, "with no saddle on their lowest proposed path": 3, "with an estimated top": 5}, "layers": 11}, "how_steps_are_given": "Each functional's list is the reaction energy and the barrier (electronic, in eV), and log10 of the rate constant per second at 200, 300 and 400 °C. All are for the bare face, and count from reactants that lie apart, so crowding changes them. A rate is the constant times each reactant's coverage, and a landing's is for one site at its dose's pressure. The bonds and the prefactor are rev-vdW-DF2's, and the prefactor goes with the electronic barrier at 300 °C. The lists of fastest steps rank only scissions, chosen transfers and desorption, and not additions or most other reverse steps, which may be faster.", "cycle": {"simulation": "rev-vdW-DF2's at 100 °C", "outcome": "self-limited growth", "its last cycle's balance for each Ru atom, to two figures, without traces but with side reactions, which an endless supply of gas can make huge": "Ru(chd)(CO)3(g) + 1.4 O2(g) → Ru(s) + 0.081 chd(g) + 0.92 C6H6(g) + 2.7 CO2(g) + 0.28 CO(g) + 0.9 H2(g)", "doubt": "For its gases to leave at 100 °C, the model's crowding has to weaken their binding: C6H6's by at least 1.2 eV. On a real face they may stay, or react in another way.", "route": "One closed route along that cycle's net flows, for one unit of Ru. Others run beside it, so its net reaction needn't be the balance. On balance this route takes up no H2.", "net": {"reaction": "Ru(chd)(CO)3(g) + 3/2 O2(g) → Ru(s) + C6H6(g) + 3 CO2(g) + H2(g)", "electronic energy, and free energy at 200, 300 and 400 °C with each gas at 1 bar, in eV": {"rev-vdW-DF2": [-6.98, -8.48, -8.76, -9.03], "r²SCAN+rVV10": [-6.8, -8.3, -8.58, -8.85], "optB88-vdW": [-6.96, -8.46, -8.74, -9.01], "RPBE": [-7.02, -8.52, -8.8, -9.07]}, "agreement": "The functionals agree on the sign at 300 °C, where they differ by up to 0.22 eV, or 3% of its mean size.", "by_other_methods": {"about": "Enthalpy at 298 K, partly from measurement. The gases and the solid's free atoms are in each method, in Gaussians, with rev-vdW-DF2's vibrations. The atoms condense by their elements' measured enthalpies of sublimation (CRC Handbook, 2000), and a compound forms from its elements in rev-vdW-DF2. It has no spin–orbit coupling, whose lowering of a heavy atom would put deposition further downhill. No rate or simulation uses it. Against the tabulated enthalpies of 12 reductions of gaseous halides and oxides by H₂, the mean absolute error was 0.46 eV (20% of the mean size) in ωB97M-V, 0.55 (23%) in ωB97M(2) and 0.35 (15%) in CCSD(T). So ωB97M-V missed our pass mark (0.5 eV and 15%). On the 26 reactions by which the slabs' methods were checked, the mean absolute error was 0.72 eV (21% of the mean size) in ωB97M-V, 0.85 (25%) in ωB97M(2) and 0.32 (9.4%) in CCSD(T). On the 3 that burn ligands, the mean absolute error was 1.68 eV (2.7% of the mean size) in ωB97M-V, 1.68 (2.7%) in ωB97M(2) and 0.32 (2.1%) in CCSD(T) (on the 1 that gave a value). No scored case had Rh or Ir.", "enthalpy_at_25_°C_eV": {"CCSD(T)": -7.06, "ωB97M-V": -7.63, "ωB97M(2)": -6.71}}}, "doses": [{"dose": "Ru(chd)(CO)3", "sum": "Ru(chd)(CO)3(g) → Ru(s) + C6H6(g) + H2(g) + 3 CO*", "steps": [{"step": "Ru(chd)(CO)3(g) → Ru(chd)(CO)3*", "rev-vdW-DF2": [-3.74, 0.0, 3.7, 3.7, 3.6], "r²SCAN+rVV10": [-4.39, 0.0, 3.7, 3.7, 3.6], "optB88-vdW": [-3.45, 0.0, 3.7, 3.7, 3.6], "RPBE": [0.0, 3.7, 3.7, 3.6]}, {"step": "Ru(chd)(CO)3* → Ru(cyclo[CH2CHCHCHCHCH])(CO)3* + H*", "rev-vdW-DF2": [-0.33, 0.54, 10.2, 10.9, 11.4], "r²SCAN+rVV10": [-0.39, 0.52, 10.5, 11.1, 11.6], "optB88-vdW": [-0.27, 0.59, 9.7, 10.5, 11.0], "RPBE": [0.07, 0.92, 6.2, 7.6, 8.6], "bonds_at_the_saddle": "C–H 1.42 Å", "log10_prefactor": 15.7}, {"step": "Ru(cyclo[CH2CHCHCHCHCH])(CO)3* → Ru(CO)3* + cyclo[CH2CHCHCHCHCH]*", "rev-vdW-DF2": [-1.02, 0.12, 12.1, 12.3, 12.5], "r²SCAN+rVV10": [-1.06, 0.16, 11.7, 12.0, 12.2], "optB88-vdW": [-1.04, 0.0, 13.0, 13.1, 13.1], "RPBE": [-1.02, 0.01, 13.0, 13.1, 13.1], "bonds_at_the_saddle": "Ru–C 2.49 Å", "log10_prefactor": 13.4}, {"step": "cyclo[CH2CHCHCHCHCH]* → C6H6* + H*", "rev-vdW-DF2": [-0.62, 0.47, 9.4, 10.1, 10.6], "r²SCAN+rVV10": [-0.7, 0.51, 9.0, 9.8, 10.3], "optB88-vdW": [-0.53, 0.53, 8.7, 9.5, 10.1], "RPBE": [-0.48, 0.55, 8.5, 9.4, 10.0], "bonds_at_the_saddle": "C–H 1.60 Å", "log10_prefactor": 14.2}, {"step": "C6H6* → C6H6(g)", "rev-vdW-DF2": [2.45, 2.45, -9.6, -5.1, -1.9], "r²SCAN+rVV10": [2.83, 2.83, -13.7, -8.5, -4.8], "optB88-vdW": [2.2, 2.2, -7.0, -2.9, -0.1], "RPBE": [0.64, 0.64, 9.6, 10.8, 11.6], "log10_prefactor": 16.4}, {"step": "Ru(CO)3* → Ru(CO)2* + CO*", "note": "Its top isn't a converged saddle, but is held where a learned potential's was.", "rev-vdW-DF2": [-0.11, 0.21, 11.0, 11.3, 11.6], "r²SCAN+rVV10": [-0.18, 0.24, 10.7, 11.1, 11.4], "optB88-vdW": [-0.08, 0.23, 10.8, 11.2, 11.5], "RPBE": [-0.05, 0.26, 10.4, 10.9, 11.2], "log10_prefactor": 13.2}, {"step": "Ru(CO)2* → Ru(CO)* + CO*", "rev-vdW-DF2": [0.18, 0.41, 9.1, 9.9, 10.5], "r²SCAN+rVV10": [0.25, 0.51, 8.0, 9.0, 9.7], "optB88-vdW": [0.07, 0.33, 10.0, 10.6, 11.1], "RPBE": [-0.23, 0.13, 12.1, 12.4, 12.6], "bonds_at_the_saddle": "Ru–O 3.27 Å", "log10_prefactor": 13.5}, {"step": "Ru(CO)* → Ru* + CO*", "rev-vdW-DF2": [-0.19, 0.27, 10.0, 10.5, 10.9], "r²SCAN+rVV10": [-0.21, 0.27, 9.9, 10.5, 10.8], "optB88-vdW": [-0.22, 0.26, 10.1, 10.5, 10.9], "RPBE": [-0.22, 0.31, 9.6, 10.2, 10.6], "bonds_at_the_saddle": "Ru–C 2.84 Å", "log10_prefactor": 12.9}, {"step": "2 H* → H2*, with no saddle by assumption", "note": "Many starts of H2* fell apart as they relaxed on the learned potential PET-MAD, so the simulation lets it split and rejoin with no saddle, beside any path that has one. DFT didn't test that.", "reaction_energy_eV": {"rev-vdW-DF2": 0.71, "r²SCAN+rVV10": 0.77, "optB88-vdW": 0.67, "RPBE": 0.66}}, {"step": "H2* → H2(g)", "rev-vdW-DF2": [0.52, 0.52, 9.1, 9.9, 10.5], "r²SCAN+rVV10": [0.69, 0.69, 7.3, 8.5, 9.3], "optB88-vdW": [0.44, 0.44, 9.9, 10.6, 11.1], "RPBE": [0.28, 0.28, 11.6, 12.0, 12.3], "log10_prefactor": 14.5}, {"step": "Ru* → Ru(s)", "reaction_energy_eV": {"rev-vdW-DF2": -1.34, "r²SCAN+rVV10": -1.37, "optB88-vdW": -1.26, "RPBE": -1.24}}]}, {"dose": "O2", "sum": "3/2 O2(g) + 3 CO* → 3 CO2(g)", "steps": [{"step": "O2(g) → O2*", "times": "3/2", "rev-vdW-DF2": [-1.0, 0.0, 5.2, 5.1, 5.1], "r²SCAN+rVV10": [-0.82, 0.0, 5.2, 5.1, 5.1], "optB88-vdW": [-1.02, 0.0, 5.2, 5.1, 5.1], "RPBE": [-0.36, 0.0, 5.2, 5.0, 4.7]}, {"step": "O2* → 2 O*, with no saddle by assumption", "times": "3/2", "note": "Many starts of O2* fell apart as they relaxed on the learned potential PET-MAD, so the simulation lets it split and rejoin with no saddle, beside any path that has one. DFT didn't test that.", "reaction_energy_eV": {"rev-vdW-DF2": -5.12, "r²SCAN+rVV10": -5.59, "optB88-vdW": -5.11, "RPBE": -4.73}}, {"step": "CO* + O* → CO2*", "times": "3", "rev-vdW-DF2": [1.39, 1.67, -4.9, -1.8, 0.4], "r²SCAN+rVV10": [1.45, 1.85, -6.7, -0.9], "optB88-vdW": [1.46, 1.68, -5.0, -1.9, 0.3], "RPBE": [1.5, 1.68, -4.9, -1.8, 0.3], "bonds_at_the_saddle": "O–C 1.69 Å", "log10_prefactor": 12.9}, {"step": "CO2* → CO2(g)", "times": "3", "rev-vdW-DF2": [0.5, 0.5, 10.9, 11.8, 12.4], "r²SCAN+rVV10": [0.74, 0.74, 8.3, 9.7, 10.6], "optB88-vdW": [0.45, 0.45, 11.4, 12.2, 12.8], "RPBE": [-0.37, 0.0, 13.0, 13.1, 13.1], "log10_prefactor": 16.2}]}]}, "competing_reactions": {"fastest_steps_of_each_reactant_and_ligand": {"Ru(chd)(CO)3*": [{"step": "Ru(chd)(CO)3* → Ru(chd)(CO)2* + CO*", "rev-vdW-DF2": [-0.52, 0.2, 11.0, 11.4, 11.7], "r²SCAN+rVV10": [-0.49, 0.23, 10.7, 11.2, 11.5], "optB88-vdW": [-0.64, 0.11, 12.0, 12.2, 12.4], "RPBE": [-0.77, 0.14, 11.6, 11.9, 12.1], "bonds_at_the_saddle": "Ru–C 2.72 Å", "log10_prefactor": 13.2}, {"step": "Ru(chd)(CO)3* → Ru(cyclo[CH2CHCHCHCHCH])(CO)3* + H*", "values": "as above"}, {"step": "Ru(chd)(CO)3* + O* → Ru(chd)(CO)2* + CO2*", "note": "Its top isn't a converged saddle, but is held where a learned potential's was.", "rev-vdW-DF2": [0.87, 1.57], "r²SCAN+rVV10": [0.96, 1.76, -3.7, -0.5, 1.8], "optB88-vdW": [0.82, 1.44, -0.3, 2.4, 4.3], "RPBE": [0.73, 1.53, 1.6, 3.6], "log10_prefactor": 15.0}, {"step": "Ru(chd)(CO)3* → Ru(chd)(CO)3(g)", "rev-vdW-DF2": [3.74, 3.74, -19.1, -12.2, -7.3], "r²SCAN+rVV10": [4.39, 4.39, -26.0, -17.9, -12.2], "optB88-vdW": [3.45, 3.45, -16.0, -9.6, -5.2], "RPBE": [8.0, 10.2, 11.7], "log10_prefactor": 20.7}], "O2*": [{"step": "O2* → 2 O*", "note": "Its lowest proposed path had no saddle. Any further barrier is the height of a pose on that path over the lowest one.", "rev-vdW-DF2": [-5.12, 0.0, 13.0, 13.1, 13.1], "r²SCAN+rVV10": [-5.59, 0.0, 13.0, 13.1, 13.1], "optB88-vdW": [-5.11, 0.0, 13.0, 13.1, 13.1], "RPBE": [-4.73, 0.0, 13.0, 13.1, 13.1], "log10_prefactor": 13.1}, {"step": "O2* → O2(g)", "rev-vdW-DF2": [1.0, 1.0, 5.8, 7.5, 8.7], "r²SCAN+rVV10": [0.82, 0.82, 7.7, 9.1, 10.1], "optB88-vdW": [1.02, 1.02, 5.5, 7.3, 8.5], "RPBE": [0.36, 0.36, 12.6, 13.1, 13.1], "log10_prefactor": 16.3}], "H2*": [{"step": "H2* → 2 H*", "rev-vdW-DF2": [-0.71, 0.04, 13.0, 13.1, 13.1], "r²SCAN+rVV10": [-0.77, 0.02, 13.0, 13.1, 13.1], "optB88-vdW": [-0.67, 0.05, 13.0, 13.1, 13.1], "RPBE": [-0.66, 0.04, 13.0, 13.1, 13.1], "bonds_at_the_saddle": "H–H 1.18 Å", "log10_prefactor": 13.4}, {"step": "H2* → H2(g)", "values": "as above"}], "chd*": [{"step": "chd* → cyclo[CH2CHCHCHCHCH]* + H*", "rev-vdW-DF2": [-0.78, 0.02, 13.0, 13.1, 13.1], "r²SCAN+rVV10": [-0.83, 0.02, 13.0, 13.1, 13.1], "optB88-vdW": [-0.72, 0.09, 13.0, 13.1, 13.1], "RPBE": [-0.64, 0.1, 12.9, 12.9, 13.0], "bonds_at_the_saddle": "C–H 1.39 Å", "log10_prefactor": 13.2}, {"step": "chd* → chd(g)", "rev-vdW-DF2": [2.48, 2.48, -8.4, -3.8, -0.6], "r²SCAN+rVV10": [2.89, 2.89, -12.8, -7.4, -3.7], "optB88-vdW": [2.29, 2.29, -6.4, -2.1, 0.8], "RPBE": [0.72, 0.72, 10.3, 11.7, 12.6], "log10_prefactor": 18.0}], "CO*": [{"step": "CO* → CO(g)", "rev-vdW-DF2": [2.03, 2.03, -5.3, 0.8], "r²SCAN+rVV10": [2.22, 2.22, -7.3, -3.4, -0.6], "optB88-vdW": [1.99, 1.99, -4.8, -1.3, 1.1], "RPBE": [1.65, 1.65, 3.7], "log10_prefactor": 16.2}, {"step": "CO* → C* + O*", "rev-vdW-DF2": [-0.25, 2.03, -8.7, -5.1, -2.5], "r²SCAN+rVV10": [-0.44, 2.07, -9.1, -5.4, -2.8], "optB88-vdW": [-0.18, 2.13, -9.8, -5.9, -3.2], "RPBE": [0.21, 2.42, -12.9, -8.5, -5.4], "bonds_at_the_saddle": "C–O 1.77 Å", "log10_prefactor": 12.8}]}, "the_precursor_alone": {"about": "One dose and purge of the precursor on the clean face at 400 °C, in rev-vdW-DF2's simulation.", "gases_given_off_less_taken_up_per_nm2": {"CO(g)": 370000, "H2(g)": 120000, "Ru(chd)(CO)3(g)": -120000, "C6H6(g)": 120000, "chd(g)": 2.4}, "left_on_each_nm2": {"CCHC*": 0.75, "C2*": 0.13}, "one_of_its_routes": "Ru(chd)(CO)3(g) → Ru(s) + C6H6(g) + 3 CO(g) + H2(g)", "steps": [{"step": "Ru(chd)(CO)3(g) → Ru(chd)(CO)3*", "values": "as above"}, {"step": "Ru(chd)(CO)3* → Ru(cyclo[CH2CHCHCHCHCH])(CO)3* + H*", "values": "as above"}, {"step": "Ru(cyclo[CH2CHCHCHCHCH])(CO)3* → Ru(CO)3* + cyclo[CH2CHCHCHCHCH]*", "values": "as above"}, {"step": "cyclo[CH2CHCHCHCHCH]* → C6H6* + H*", "values": "as above"}, {"step": "C6H6* → C6H6(g)", "values": "as above"}, {"step": "Ru(CO)3* → Ru(CO)2* + CO*", "values": "as above"}, {"step": "Ru(CO)2* → Ru(CO)* + CO*", "values": "as above"}, {"step": "Ru(CO)* → Ru* + CO*", "values": "as above"}, {"step": "CO* → CO(g)", "times": "3", "values": "as above"}, {"step": "2 H* → H2*", "rev-vdW-DF2": [0.71, 0.75, 5.9, 7.5, 8.5], "r²SCAN+rVV10": [0.77, 0.79, 5.4, 7.0, 8.2], "optB88-vdW": [0.67, 0.72, 6.4, 7.9, 8.9], "RPBE": [0.66, 0.7, 6.5, 7.9, 9.0], "bonds_at_the_saddle": "H–H 1.18 Å", "log10_prefactor": 14.1}, {"step": "H2* → H2(g)", "values": "as above"}, {"step": "Ru* → Ru(s)", "values": "as above"}]}, "by_thermodynamics": {"about": "Each reactant's most favourable overall reaction by itself or with the film, whatever its rate, among the calculated solids and this network's gases, by rev-vdW-DF2's free energy at 300 °C.", "Ru(chd)(CO)3": {"reaction": "Ru(chd)(CO)3(g) → Ru(s) + 11/2 C(s) + 3/2 CO2(g) + 2 CH4(g)", "electronic energy, and free energy at 200, 300 and 400 °C with each gas at 1 bar, in eV": {"rev-vdW-DF2": [-3.62, -4.99, -5.26, -5.51], "r²SCAN+rVV10": [-3.72, -5.1, -5.36, -5.61], "optB88-vdW": [-3.59, -4.96, -5.23, -5.48], "RPBE": [-2.92, -4.29, -4.55, -4.81]}, "agreement": "The functionals agree on the sign at 300 °C, where they differ by up to 0.81 eV, or 16% of its mean size."}, "O2": {"reaction": "Ru(s) + O2(g) → RuO2(s)", "electronic energy, and free energy at 200, 300 and 400 °C with each gas at 1 bar, in eV": {"rev-vdW-DF2": [-3.52, -2.56, -2.37, -2.18], "r²SCAN+rVV10": [-3.73, -2.77, -2.58, -2.4], "optB88-vdW": [-3.79, -2.83, -2.64, -2.45], "RPBE": [-2.5, -1.54, -1.35, -1.16]}, "agreement": "The functionals agree on the sign at 300 °C, where they differ by up to 1.29 eV, or 58% of its mean size."}, "H2": "none"}, "decomposition_in_the_gas": {"method": "Single points in Gaussian bases in our DFT code, on PBE0-D3(BJ) structures, for the single steps that a search with the learned potential OrbMol-v2 found likeliest. Saddles have transition-state theory's rates, and bonds that break without one a ceiling, from rejoining at every collision. The rates are for 10 Pa of the vapour in 100 Pa of N2, and are forward ones alone, so less is lost where the products rejoin. Surfaces, chains and routes of several steps aren't counted, and can be far faster. Against 5 measured rates of silanes' and aluminium alkyls' eliminations at high pressure, the rates were off by a mean factor of 18.1 in ωB97M-V, 19.8 in PBE0-D3(BJ) and 86.0 in r²SCAN-D4. As free-energy barriers, in ωB97M-V, 8 differences between them of over 0.2 eV (0.68 on average) were 29% off, and 100% had the right sign. So ωB97M-V missed our pass mark (tenfold, with differences under 50% off and 85% right in sign). No transition metal's rate was checked, nor the slowing at low pressure. These rates aren't in the simulation.", "Ru(chd)(CO)3": {"fastest_at_400_°C": "Ru(chd)(CO)3 → Ru(chd)(CO)2 + CO", "doubts": ["A cyclic diene can pass its hydrogens to the metal and on to another ligand, or lose them as H2, in several steps, which the total lacks."], "log10 of a ceiling on the calculated channels' forward rate per second at 200, 300 and 400 °C": {"ωB97M-V": [0.9, 4.0, 5.7], "PBE0-D3(BJ)": [-1.1, 2.3, 4.6], "r²SCAN-D4": [-1.6, 1.9, 4.3], "ωB97M(2)": [-0.6, 2.7, 4.9], "CCSD(T)": [0.6, 3.7, 5.6]}}, "O2": {"fastest_at_400_°C": "O2 → 2 O", "log10 of a ceiling on the calculated channels' forward rate per second at 200, 300 and 400 °C": {"ωB97M-V": [-48.3, -38.7, -32.0], "PBE0-D3(BJ)": [-49.1, -39.4, -32.5], "r²SCAN-D4": [-51.4, -41.2, -34.1], "ωB97M(2)": [-47.9, -38.4, -31.7], "CCSD(T)": [-45.8, -36.6, -30.2]}}, "H2": {"fastest_at_400_°C": "H2 → 2 H", "log10 of a ceiling on the calculated channels' forward rate per second at 200, 300 and 400 °C": {"ωB97M-V": [-39.8, -31.6, -25.8], "PBE0-D3(BJ)": [-38.0, -30.1, -24.5], "r²SCAN-D4": [-39.4, -31.3, -25.6], "ωB97M(2)": [-39.8, -31.6, -25.8], "CCSD(T)": [-40.2, -31.9, -26.1]}}}}, "simulated_growth": {"about": "Simulated every 25 °C. Growth is the metal's atoms a nm² in the last cycle, and counts from 0.15. It's unlimited, as in chemical vapour deposition, if it's over 30 or if a dose of the precursor by itself still deposits over a quarter as much after 200 to 1,900 s of it, on the shared steps, which lack any traps or routes that this cycle's add. That deposit may then still be changing, by tenfold or more. What one reactant deposits otherwise is named at about that share, and etching is a net loss of the metal. Such rates assume an endless supply of gas. Self-limited growth needn't be saturated, since the cycle may clear the residues that stop a reactant by itself. A window is where growth is self-limited, the metal's share of the deposit is within 9 at.% of the film's, the precursor doesn't go on depositing with its residues, and no foreign solid is named. One is named only if it's favoured at the end of every dose (in unlimited growth, of the precursor's), among the elements and the incomplete set of compounds, nearly all binary, that were calculated. The face also has to hold over one atom a nm² of each of its foreign elements, even if only in whole ligands, so a solid may be favoured within a window too. Of several, the one that gains most for each of its atoms is named, though another may be more stable. All four functionals put every checked deposition from a halide, a carbonyl or RuO4 too far uphill, by about half of its enthalpy's mean size, so a lack of growth, or etching, may be false even where they agree.", "doubt": "The precursor's carbon has no sink in the model's main runs, so any that stays shuts the face, and limits the growth by assumption. A lack of deposition by the precursor alone, or a window's upper end, is therefore no sign that it's stable. In the other limit, if its carbon can also become graphite with no barrier, which may be too easy, the precursor alone first goes on depositing at 100 °C in rev-vdW-DF2. Only bare C atoms and chains become graphite, so any other fragments can jam the face, and delay that by over 100 K. RuO2 leaves as fast as its vapour pressure in the model allows at 500 °C in RPBE. That rate is an upper bound, and the pressure can be several powers of ten off, so any etching, onset or end of growth there is unsure. Whether rev-vdW-DF2 has a window rests on which adsorbates are assumed to crowd each other.", "rev-vdW-DF2": {"°C": [100, 200, 250, 300, 350, 400], "Ru in a cycle": [6.5, 48, 960, 11000, 74000, 130000, 120000], "Ru from the precursor alone, with no sink for its carbon": [0.81, 42, 960, 100000], "Ru from the precursor alone, if its residues can form solids, and its carbon graphite, with no barrier": [0.81, 42, 960, 11000, 76000, 130000, 120000], "still_changing_in_the_last_cycle": "50 °C", "C left in broken ligands by its first dose": [0, 0, 0, 0.075, 0.91, 4.7, 11]}, "r²SCAN+rVV10": {"outcomes": {"50 °C": "no growth of Ru, with solid RuO2 favoured", "75 to 100 °C": "self-limited growth, with solid RuO2 favoured", "125 °C": "self-limited growth", "150 to 575 °C": "unlimited growth, with solid C favoured", "600 to 650 °C": "unlimited growth, with solid C favoured; the precursor by itself deposits more if its residues can form RuC (which is unstable to its elements at 300 °C, and so stands for an impure film)"}, "°C": [100, 200, 250, 300, 350, 400], "Ru in a cycle": [4.0, 11, 190, 2800, 25000, 120000, 120000], "Ru from the precursor alone, with no sink for its carbon": [0.19, 6.9, 190, 2700, 5500, 12000, 57000], "Ru from the precursor alone, if its residues can form solids, and its carbon graphite, with no barrier": [0.19, 6.9, 190, 2800, 25000, 120000, 120000], "still_changing_in_the_last_cycle": "50 to 75 °C", "earlier_cycles_that_did_grow_where_the_last_doesn't,_if_ten_or_more": {"50 °C": 97}, "C left in broken ligands by its first dose": [0, 0, 0, 0.014, 0.17, 1.1, 3.9], "at_50_°C_where_the_cycles_give_no_growth": {"left_on_each_nm2": {"O*": 16, "H*": 15, "cyclo[CH(O)CHCHCHCHCH]*": 2.1, "CHCCHCCHCO*": 0.33}, "most_limiting_step": "None was confirmed. Making H2* → H2(g) ten times faster both ways raises the growth a few cycles later from 0.044 to 0.084, the most of 7 tried that pile up no residue, but that gain fades. Over the last 20 of 200 more cycles the mean growth is 0.0079 with that haste, and 0.0066 without. No other step was followed so long."}}, "optB88-vdW": {"outcomes": {"50 °C": "self-limited growth, with solid RuO2 favoured", "75 °C": "self-limited growth", "100 to 125 °C": "unlimited growth", "150 to 550 °C": "unlimited growth, with solid C favoured", "575 to 600 °C": "unlimited growth, with solid C favoured; the precursor by itself deposits more if its residues can form RuC (which is unstable to its elements at 300 °C, and so stands for an impure film)", "625 to 650 °C": "unlimited growth, with solid C favoured"}, "°C": [100, 200, 250, 300, 350, 400], "Ru in a cycle": [8.2, 110, 1900, 19000, 85000, 130000, 120000], "Ru from the precursor alone, with no sink for its carbon": [2.4, 100, 1900, 18000], "Ru from the precursor alone, if its residues can form solids, and its carbon graphite, with no barrier": [2.4, 100, 1900, 19000, 89000, 130000, 120000], "C left in broken ligands by its first dose": [0, 0, 0, 6.3, 15]}, "RPBE": {"°C": [100, 200, 250, 300, 350, 400], "Ru in a cycle": [0, 0, 900, 2900, 7800, 16000], "Ru from the precursor alone, with no sink for its carbon": [900, 2700, 450, 110], "Ru from the precursor alone, if its residues can form solids, and its carbon graphite, with no barrier": [900, 2900, 7600, 12000], "earlier_cycles_that_did_grow_where_the_last_doesn't,_if_ten_or_more": {"150 °C": 10}, "C left in broken ligands by its first dose": [0, 0, 0, 0, 0.017, 0.49], "at_150_°C_where_the_cycles_give_no_growth": {"most_limiting_step": "H* + O* → OH*, in the dose and purge of H2. Its barrier on the bare face is 1.62 eV. Made ten times faster both ways, it raises the growth a few cycles later from 0.0025 to 0.19, the most of 17 tried that pile up no residue. Over the last 20 of 200 more cycles the mean growth is 0.19 with that haste, and 0.0025 without."}}, "rev-vdW-DF2, if every adsorbate crowds every other": {"50 to 325 °C": "no growth of Ru, with solid RuO2 favoured", "350 to 575 °C": "unlimited growth, with solid C favoured", "600 °C": "unlimited growth, with solid C favoured; the precursor by itself deposits more if its residues can form RuC (which is unstable to its elements at 300 °C, and so stands for an impure film)", "625 to 650 °C": "unlimited growth, with solid C favoured"}}, "one_simulated_cycle": {"about": "Cycle 15 of rev-vdW-DF2's simulation at 100 °C, on each nm². Only the largest amounts are given.", "doses": [{"dose": "Ru(chd)(CO)3", "gases_given_off_less_taken_up": {"Ru(chd)(CO)3(g)": -6.5, "CO2(g)": 6.1, "H2(g)": 6.0, "C6H6(g)": 6.0, "CO(g)": 1.8, "chd(g)": 0.53}, "left_after_its_purge": {"CO*": 12, "O*": 9.6, "H*": 3.6}}, {"dose": "O2", "gases_given_off_less_taken_up": {"CO2(g)": 12, "O2(g)": -9.0, "H2(g)": 0.37}, "left_after_its_purge": {"O*": 16, "H*": 2.9}}, {"dose": "H2", "gases_given_off_less_taken_up": {"H2(g)": -0.52, "H2O(g)": 0.11}, "left_after_its_purge": {"O*": 16, "H*": 3.7}}]}, "simulated_window_up_to_400_°C": {"rev-vdW-DF2": "75 to 100 °C", "r²SCAN+rVV10": "125 °C", "optB88-vdW": "75 °C", "RPBE": "none", "agreement": "The functionals disagree on whether there is one.", "rev-vdW-DF2, if every adsorbate crowds every other": "none", "what the precursor's own deposition leaves of each window if its carbon can also become graphite with no barrier": {"rev-vdW-DF2": "75 to 100 °C", "r²SCAN+rVV10": "125 °C", "optB88-vdW": "75 °C"}, "caveat": "Within rev-vdW-DF2's window, a long dose of the precursor by itself favours solid C. It might go on decomposing on that solid, which the model can't show, so a real window may end far lower.", "solids_within_a_cycle": "At 100 °C rev-vdW-DF2 favours solid C after Ru(chd)(CO)3, by 0.05 eV an atom; and RuO2 after O2, by 0.84 eV an atom; and RuO2 after H2, by 0.41 eV an atom. The model keeps such atoms on top, for another dose to remove, so a real film may be less pure, or that solid.", "self-limited growth, without the window's other conditions": {"rev-vdW-DF2": "50 to 100 °C", "r²SCAN+rVV10": "75 to 125 °C", "optB88-vdW": "50 to 75 °C", "RPBE": "none"}}}